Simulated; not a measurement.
{"material": "amorphous Si₀.₈B₀.₂O₁.₉ on GaN", "family": "amorphous insulators on GaN and silicon carbide", "design": {"channel": "GaN", "host": "Si", "guest": "B", "share": 0.2, "nitrogen": 0}, "what": "one periodic stack of amorphous Si₀.₈B₀.₂O₁.₉ and GaN(0001), with two interfaces", "formula": "Ga120B8H18N120O85Si32", "method": "Quenched from the melt with the learned potential PET-MAD, and partly relaxed in r²SCAN with the channel's inner planes held. The barriers use this stack's line-up, HSE06 edges for the channel, and dielectric-dependent PBE0 edges for the vibrating glass. The channel is two mirrored halves, whose backs are capped with hydrogen and face each other across a gap.", "check_against_measurements": {"summary": "Barriers for holes were compared with 18 photoemission values from three groups, mostly of simple oxides on GaN. A change of insulator within one group's values was 0.63 eV off, against 1.03 eV for predicting no change, but among the metal oxides alone it was hardly better than predicting no change. Barriers for electrons failed the same check (1.6 eV off, no better than no change), and oxynitrides, the interface's own dipole and the other properties are unchecked.", "properties": {"barrier for holes": {"bar": "missed, with an error in a change of 0.63 eV, where 0.5 was allowed and predicting no change gives 1.03", "least_change_taken_as_resolved": "0.65 eV"}}, "failed": {"barrier for electrons": "an error in a change of 1.63 eV, against a bar of 0.50 and 1.60 for predicting no change"}}, "known_limit": "Against 12 measured cases on GaN and SiC, ten of this method's conduction edges were within about 0.8 eV, as often high as low. MgO's was about 3 eV too low, and that of an oxide of Al and Ti 1.5 eV too high. So a change in the barrier for electrons between insulators was no better than predicting none.", "caveats": ["By our own rule, a cell is partly crystallised if its cations' strongest Bragg peak is over half a perfect crystal's. Glassy ones have 0.15 to 0.4 of it, and some lie between.", "The hybrid's gaps of these glasses can miss those of real films by about 2 eV either way. Silica's is 9.9 eV against a measured 8.9 (Afanas'ev and Stesmans, 2000), and MgO's barriers on GaN are 2.3 eV for holes and 0.1 for electrons, against a measured 1.2 and 2.8 (Supardan and colleagues, 2019)."], "against_photoemission": "This very pair wasn't compared. In the check's SiO₂ on GaN, the barrier for holes is within 0.1 eV of the median of 2 series of measurements (whose values span 1.2 eV). This design may miss by another amount.", "quench_ps": 13.8, "partly_crystallised": false, "strongest_bragg_peak_of_the_cations": 0.165, "barriers_ev": {"electrons": 4.993, "holes": 1.973}, "r2scan_gap_at_one_k_point_ev": 0.485, "largest_force_left_ev_angstrom": 0.129, "structure_from_learned_potential": {"lattice_angstrom": [[9.567, 5.524, 0.0], [-9.567, 5.524, 0.0], [0.0, 0.0, 46.723]], "sites_fractional": [["Ga", 0.0015, 0.5031, 0.596], ["Ga", 0.1654, 0.8334, 0.5987], ["Ga", 0.0022, 0.9937, 0.5955], ["Ga", 0.1751, 0.3363, 0.5997], ["Ga", 0.3347, 0.6685, 0.5982], ["Ga", 0.3422, 0.1567, 0.6025], ["Ga", 0.5236, 0.5022, 0.6001], ["Ga", 0.6764, 0.838, 0.6024], ["Ga", 0.5061, 0.0009, 0.5998], ["Ga", 0.6637, 0.3484, 0.6012], ["Ga", 0.822, 0.6476, 0.6023], ["Ga", 0.8459, 0.1834, 0.6024], ["N", 0.1744, 0.6718, 0.5848], ["N", 0.339, 0.9954, 0.5857], ["N", 0.1733, 0.1625, 0.589], ["N", 0.3474, 0.5055, 0.5889], ["N", 0.5068, 0.834, 0.5882], ["N", 0.4904, 0.3252, 0.5852], ["N", 0.6738, 0.6778, 0.5859], ["N", 0.8402, 0.0098, 0.5885], ["N", 0.6715, 0.1747, 0.5898], ["N", 0.8341, 0.4955, 0.5838], ["N", 0.991, 0.8216, 0.5863], ["N", 0.0111, 0.34, 0.5851], ["Ga", 0.1677, 0.6676, 0.5436], ["Ga", 0.3344, 0.0003, 0.5446], ["Ga", 0.1695, 0.1672, 0.5452], ["Ga", 0.3361, 0.5008, 0.5454], ["Ga", 0.5015, 0.8337, 0.5451], ["Ga", 0.499, 0.3321, 0.5445], ["Ga", 0.668, 0.6683, 0.5449], ["Ga", 0.8328, 0.0013, 0.5452], ["Ga", 0.6679, 0.1693, 0.5462], ["Ga", 0.8324, 0.4996, 0.5436], ["Ga", 0.9977, 0.8296, 0.5444], ["Ga", 0.0007, 0.3337, 0.5442], ["N", 0.0, 0.5, 0.5312], ["N", 0.1667, 0.8333, 0.5312], ["N", 0.0, 0.0, 0.5312], ["N", 0.1667, 0.3333, 0.5312], ["N", 0.3333, 0.6667, 0.5312], ["N", 0.3333, 0.1667, 0.5312], ["N", 0.5, 0.5, 0.5312], ["N", 0.6667, 0.8333, 0.5312], ["N", 0.5, 0.0, 0.5312], ["N", 0.6667, 0.3333, 0.5312], ["N", 0.8333, 0.6667, 0.5312], ["N", 0.8333, 0.1667, 0.5312], ["Ga", 0.0, 0.5, 0.4893], ["Ga", 0.1667, 0.8333, 0.4893], ["Ga", 0.0, 0.0, 0.4893], ["Ga", 0.1667, 0.3333, 0.4893], ["Ga", 0.3333, 0.6667, 0.4893], ["Ga", 0.3333, 0.1667, 0.4893], ["Ga", 0.5, 0.5, 0.4893], ["Ga", 0.6667, 0.8333, 0.4893], ["Ga", 0.5, 0.0, 0.4893], ["Ga", 0.6667, 0.3333, 0.4893], ["Ga", 0.8333, 0.6667, 0.4893], ["Ga", 0.8333, 0.1667, 0.4893], ["N", 0.1667, 0.6667, 0.4756], ["N", 0.3333, 1.0, 0.4756], ["N", 0.1667, 0.1667, 0.4756], ["N", 0.3333, 0.5, 0.4756], ["N", 0.5, 0.8333, 0.4756], ["N", 0.5, 0.3333, 0.4756], ["N", 0.6667, 0.6667, 0.4756], ["N", 0.8333, 1.0, 0.4756], ["N", 0.6667, 0.1667, 0.4756], ["N", 0.8333, 0.5, 0.4756], ["N", 0.0, 0.8333, 0.4756], ["N", 1.0, 0.3333, 0.4756], ["Ga", 0.1667, 0.6667, 0.4338], ["Ga", 0.3333, 1.0, 0.4338], ["Ga", 0.1667, 0.1667, 0.4338], ["Ga", 0.3333, 0.5, 0.4338], ["Ga", 0.5, 0.8333, 0.4338], ["Ga", 0.5, 0.3333, 0.4338], ["Ga", 0.6667, 0.6667, 0.4338], ["Ga", 0.8333, 1.0, 0.4338], ["Ga", 0.6667, 0.1667, 0.4338], ["Ga", 0.8333, 0.5, 0.4338], ["Ga", 0.0, 0.8333, 0.4338], ["Ga", 1.0, 0.3333, 0.4338], ["N", 0.0, 0.5, 0.4201], ["N", 0.1667, 0.8333, 0.4201], ["N", 0.0, 0.0, 0.4201], ["N", 0.1667, 0.3333, 0.4201], ["N", 0.3333, 0.6667, 0.4201], ["N", 0.3333, 0.1667, 0.4201], ["N", 0.5, 0.5, 0.4201], ["N", 0.6667, 0.8333, 0.4201], ["N", 0.5, 0.0, 0.4201], ["N", 0.6667, 0.3333, 0.4201], ["N", 0.8333, 0.6667, 0.4201], ["N", 0.8333, 0.1667, 0.4201], ["Ga", 0.0, 0.5, 0.3782], ["Ga", 0.1667, 0.8333, 0.3782], ["Ga", 0.0, 0.0, 0.3782], ["Ga", 0.1667, 0.3333, 0.3782], ["Ga", 0.3333, 0.6667, 0.3782], ["Ga", 0.3333, 0.1667, 0.3782], ["Ga", 0.5, 0.5, 0.3782], ["Ga", 0.6667, 0.8333, 0.3782], ["Ga", 0.5, 0.0, 0.3782], ["Ga", 0.6667, 0.3333, 0.3782], ["Ga", 0.8333, 0.6667, 0.3782], ["Ga", 0.8333, 0.1667, 0.3782], ["N", 0.1667, 0.6667, 0.3645], ["N", 0.3333, 1.0, 0.3645], ["N", 0.1667, 0.1667, 0.3645], ["N", 0.3333, 0.5, 0.3645], ["N", 0.5, 0.8333, 0.3645], ["N", 0.5, 0.3333, 0.3645], ["N", 0.6667, 0.6667, 0.3645], ["N", 0.8333, 1.0, 0.3645], ["N", 0.6667, 0.1667, 0.3645], ["N", 0.8333, 0.5, 0.3645], ["N", 0.0, 0.8333, 0.3645], ["N", 1.0, 0.3333, 0.3645], ["H", 0.3333, 1.0, 0.3426], ["H", 0.1667, 0.1667, 0.3426], ["H", 0.3333, 0.5, 0.3426], ["H", 0.5, 0.8333, 0.3426], ["H", 0.6667, 0.6667, 0.3426], ["H", 0.6667, 0.1667, 0.3426], ["H", 0.8333, 0.5, 0.3426], ["H", 0.0, 0.8333, 0.3426], ["H", 1.0, 0.3333, 0.3426], ["Ga", 0.9942, 0.5083, 0.0012], ["Ga", 0.1734, 0.8363, 0.999], ["Ga", 0.9957, 0.9911, 0.0], ["Ga", 0.1675, 0.3332, 0.0028], ["Ga", 0.3428, 0.6694, 0.9977], ["Ga", 0.3303, 0.1617, 0.0035], ["Ga", 0.502, 0.4977, 0.0025], ["Ga", 0.6675, 0.8365, 0.9999], ["Ga", 0.4945, 0.9945, 0.9972], ["Ga", 0.66, 0.327, 0.0012], ["Ga", 0.8452, 0.6617, 0.0], ["Ga", 0.8439, 0.1732, 0.9967], ["N", 0.1705, 0.6649, 0.0118], ["N", 0.3354, 0.9996, 0.0151], ["N", 0.159, 0.1618, 0.0145], ["N", 0.3362, 0.4996, 0.0139], ["N", 0.5, 0.8343, 0.0143], ["N", 0.4972, 0.3308, 0.0158], ["N", 0.6742, 0.6658, 0.0115], ["N", 0.8346, 0.0043, 0.0129], ["N", 0.6689, 0.162, 0.0105], ["N", 0.8256, 0.4904, 0.0162], ["N", 0.0046, 0.8292, 0.0143], ["N", 0.0032, 0.3421, 0.0131], ["Ga", 0.1681, 0.6669, 0.0547], ["Ga", 0.334, 0.9991, 0.0559], ["Ga", 0.165, 0.1652, 0.0561], ["Ga", 0.3339, 0.501, 0.0559], ["Ga", 0.4996, 0.834, 0.0552], ["Ga", 0.5001, 0.333, 0.0567], ["Ga", 0.6687, 0.6674, 0.055], ["Ga", 0.8335, 0.0012, 0.0548], ["Ga", 0.6667, 0.1647, 0.054], ["Ga", 0.8323, 0.4988, 0.0569], ["Ga", 0.0013, 0.833, 0.0556], ["Ga", 0.9993, 0.3341, 0.0555], ["N", 0.0, 0.5, 0.0693], ["N", 0.1667, 0.8333, 0.0693], ["N", 0.0, 0.0, 0.0693], ["N", 0.1667, 0.3333, 0.0693], ["N", 0.3333, 0.6667, 0.0693], ["N", 0.3333, 0.1667, 0.0693], ["N", 0.5, 0.5, 0.0693], ["N", 0.6667, 0.8333, 0.0693], ["N", 0.5, 0.0, 0.0693], ["N", 0.6667, 0.3333, 0.0693], ["N", 0.8333, 0.6667, 0.0693], ["N", 0.8333, 0.1667, 0.0693], ["Ga", 0.0, 0.5, 0.1112], ["Ga", 0.1667, 0.8333, 0.1112], ["Ga", 0.0, 0.0, 0.1112], ["Ga", 0.1667, 0.3333, 0.1112], ["Ga", 0.3333, 0.6667, 0.1112], ["Ga", 0.3333, 0.1667, 0.1112], ["Ga", 0.5, 0.5, 0.1112], ["Ga", 0.6667, 0.8333, 0.1112], ["Ga", 0.5, 0.0, 0.1112], ["Ga", 0.6667, 0.3333, 0.1112], ["Ga", 0.8333, 0.6667, 0.1112], ["Ga", 0.8333, 0.1667, 0.1112], ["N", 0.1667, 0.6667, 0.1249], ["N", 0.3333, 1.0, 0.1249], ["N", 0.1667, 0.1667, 0.1249], ["N", 0.3333, 0.5, 0.1249], ["N", 0.5, 0.8333, 0.1249], ["N", 0.5, 0.3333, 0.1249], ["N", 0.6667, 0.6667, 0.1249], ["N", 0.8333, 1.0, 0.1249], ["N", 0.6667, 0.1667, 0.1249], ["N", 0.8333, 0.5, 0.1249], ["N", 0.0, 0.8333, 0.1249], ["N", 1.0, 0.3333, 0.1249], ["Ga", 0.1667, 0.6667, 0.1668], ["Ga", 0.3333, 1.0, 0.1668], ["Ga", 0.1667, 0.1667, 0.1668], ["Ga", 0.3333, 0.5, 0.1668], ["Ga", 0.5, 0.8333, 0.1668], ["Ga", 0.5, 0.3333, 0.1668], ["Ga", 0.6667, 0.6667, 0.1668], ["Ga", 0.8333, 1.0, 0.1668], ["Ga", 0.6667, 0.1667, 0.1668], ["Ga", 0.8333, 0.5, 0.1668], ["Ga", 0.0, 0.8333, 0.1668], ["Ga", 1.0, 0.3333, 0.1668], ["N", 0.0, 0.5, 0.1805], ["N", 0.1667, 0.8333, 0.1805], ["N", 0.0, 0.0, 0.1805], ["N", 0.1667, 0.3333, 0.1805], ["N", 0.3333, 0.6667, 0.1805], ["N", 0.3333, 0.1667, 0.1805], ["N", 0.5, 0.5, 0.1805], ["N", 0.6667, 0.8333, 0.1805], ["N", 0.5, 0.0, 0.1805], ["N", 0.6667, 0.3333, 0.1805], ["N", 0.8333, 0.6667, 0.1805], ["N", 0.8333, 0.1667, 0.1805], ["Ga", 0.0, 0.5, 0.2223], ["Ga", 0.1667, 0.8333, 0.2223], ["Ga", 0.0, 0.0, 0.2223], ["Ga", 0.1667, 0.3333, 0.2223], ["Ga", 0.3333, 0.6667, 0.2223], ["Ga", 0.3333, 0.1667, 0.2223], ["Ga", 0.5, 0.5, 0.2223], ["Ga", 0.6667, 0.8333, 0.2223], ["Ga", 0.5, 0.0, 0.2223], ["Ga", 0.6667, 0.3333, 0.2223], ["Ga", 0.8333, 0.6667, 0.2223], ["Ga", 0.8333, 0.1667, 0.2223], ["N", 0.1667, 0.6667, 0.236], ["N", 0.3333, 1.0, 0.236], ["N", 0.1667, 0.1667, 0.236], ["N", 0.3333, 0.5, 0.236], ["N", 0.5, 0.8333, 0.236], ["N", 0.5, 0.3333, 0.236], ["N", 0.6667, 0.6667, 0.236], ["N", 0.8333, 1.0, 0.236], ["N", 0.6667, 0.1667, 0.236], ["N", 0.8333, 0.5, 0.236], ["N", 0.0, 0.8333, 0.236], ["N", 1.0, 0.3333, 0.236], ["H", 0.3333, 1.0, 0.2579], ["H", 0.1667, 0.1667, 0.2579], ["H", 0.3333, 0.5, 0.2579], ["H", 0.5, 0.8333, 0.2579], ["H", 0.6667, 0.6667, 0.2579], ["H", 0.6667, 0.1667, 0.2579], ["H", 0.8333, 0.5, 0.2579], ["H", 0.0, 0.8333, 0.2579], ["H", 1.0, 0.3333, 0.2579], ["O", 0.5387, 0.5461, 0.8332], ["O", 0.0734, 0.4715, 0.6703], ["O", 0.4849, 0.4473, 0.9597], ["O", 0.3338, 0.3491, 0.7433], ["O", 0.1284, 0.8246, 0.7312], ["Si", 0.4436, 0.7591, 0.7216], ["O", 0.4056, 0.1466, 0.779], ["O", 0.9081, 0.5149, 0.9122], ["O", 0.352, 0.9493, 0.6769], ["Si", 0.2075, 0.0495, 0.8499], ["Si", 0.1663, 0.1724, 0.9036], ["Si", 0.7635, 0.2167, 0.7531], ["O", 0.6733, 0.7278, 0.8743], ["O", 0.7729, 0.5979, 0.808], ["Si", 0.989, 0.6781, 0.7307], ["O", 0.6963, 0.8435, 0.6414], ["Si", 0.8081, 0.903, 0.7944], ["B", 0.6647, 0.2886, 0.701], ["Si", 0.9146, 0.7053, 0.7916], ["O", 0.4441, 0.1756, 0.6369], ["O", 0.8903, 0.2499, 0.639], ["Si", 0.9493, 0.9057, 0.9306], ["O", 0.7041, 0.5514, 0.9354], ["O", 0.6144, 0.0293, 0.8324], ["O", 0.4468, 0.7636, 0.6855], ["O", 0.0438, 0.7, 0.8067], ["O", 0.6824, 0.1531, 0.7834], ["Si", 0.151, 0.2132, 0.8114], ["O", 0.2037, 0.1634, 0.8714], ["Si", 0.1638, 0.2684, 0.7462], ["O", 0.8991, 0.6425, 0.76], ["O", 0.8746, 0.6722, 0.7078], ["O", 0.856, 0.9352, 0.69], ["O", 0.4414, 0.6211, 0.7337], ["O", 0.3168, 0.293, 0.9167], ["Si", 0.1011, 0.6165, 0.6565], ["O", 0.313, 0.9253, 0.9169], ["O", 0.173, 0.9246, 0.6324], ["O", 0.1092, 0.0056, 0.6797], ["O", 0.0566, 0.2251, 0.9115], ["O", 0.1089, 0.0576, 0.8243], ["O", 0.7316, 0.878, 0.7634], ["Si", 0.8737, 0.6049, 0.9344], ["O", 0.085, 0.129, 0.7259], ["Si", 0.3302, 0.3095, 0.9505], ["B", 0.6136, 0.444, 0.9518], ["Si", 0.4152, 0.2172, 0.8093], ["O", 0.3897, 0.9002, 0.8666], ["O", 0.5966, 0.5089, 0.7253], ["O", 0.128, 0.3905, 0.7377], ["O", 0.017, 0.5485, 0.7245], ["O", 0.6671, 0.4982, 0.6243], ["Si", 0.2541, 0.8508, 0.8866], ["O", 0.6925, 0.2655, 0.7284], ["O", 0.8449, 0.0587, 0.805], ["O", 0.2857, 0.8914, 0.7727], ["Si", 0.0361, 0.3165, 0.6569], ["Si", 0.0132, 0.3762, 0.8399], ["O", 0.6439, 0.9458, 0.8828], ["O", 0.4516, 0.9786, 0.9591], ["O", 0.9209, 0.6032, 0.9679], ["O", 0.1277, 0.581, 0.7759], ["Si", 0.3935, 0.8374, 0.6638], ["O", 0.1065, 0.2113, 0.7782], ["O", 0.0172, 0.4136, 0.8738], ["O", 0.196, 0.3349, 0.9608], ["Si", 0.6704, 0.8305, 0.8992], ["Si", 0.4751, 0.5022, 0.7455], ["B", 0.2685, 0.8652, 0.7408], ["Si", 0.017, 0.0681, 0.6949], ["O", 0.6387, 0.8312, 0.9622], ["O", 0.4851, 0.7545, 0.8449], ["O", 0.0989, 0.2967, 0.8319], ["O", 0.7019, 0.417, 0.6899], ["O", 0.5891, 0.8987, 0.7287], ["O", 0.1984, 0.848, 0.9609], ["O", 0.573, 0.3461, 0.8118], ["Si", 0.474, 0.0897, 0.6607], ["O", 0.9047, 0.3518, 0.7634], ["O", 0.639, 0.3484, 0.9628], ["O", 0.9981, 0.5851, 0.63], ["O", 0.7064, 0.8023, 0.8187], ["O", 0.5081, 0.9709, 0.6413], ["O", 0.5397, 0.5281, 0.7774], ["Si", 0.7128, 0.5626, 0.7008], ["O", 0.9437, 0.7608, 0.9226], ["O", 0.3886, 0.6648, 0.9604], ["O", 0.1719, 0.3508, 0.6379], ["O", 0.5333, 0.7365, 0.919], ["B", 0.3601, 0.0271, 0.7638], ["O", 0.9264, 0.8583, 0.7904], ["Si", 0.0504, 0.5226, 0.8999], ["O", 0.9406, 0.9252, 0.9642], ["B", 0.0864, 0.6043, 0.8021], ["O", 0.1618, 0.681, 0.8906], ["O", 0.8529, 0.2749, 0.8293], ["O", 0.8225, 0.9092, 0.914], ["B", 0.3219, 0.9183, 0.9465], ["O", 0.31, 0.7671, 0.7306], ["O", 0.7968, 0.0983, 0.7409], ["Si", 0.7487, 0.1299, 0.813], ["Si", 0.076, 0.8695, 0.6607], ["O", 0.9206, 0.2327, 0.9596], ["O", 0.3626, 0.1089, 0.8361], ["O", 0.1009, 0.0231, 0.9187], ["Si", 0.0547, 0.3105, 0.9394], ["O", 0.9129, 0.8082, 0.6484], ["O", 0.1651, 0.908, 0.8679], ["O", 0.2736, 0.709, 0.6433], ["O", 0.3146, 0.174, 0.9651], ["B", 0.7069, 0.957, 0.7445], ["Si", 0.5328, 0.9112, 0.8568], ["Si", 0.0509, 0.4712, 0.75], ["O", 0.0978, 0.4651, 0.928], ["B", 0.5177, 0.7453, 0.9481], ["O", 0.0851, 0.5269, 0.8248], ["Si", 0.7808, 0.8117, 0.6655], ["Si", 0.5999, 0.7046, 0.8433], ["O", 0.6002, 0.1777, 0.682], ["Si", 0.6052, 0.5042, 0.8067], ["O", 0.6796, 0.656, 0.6783], ["O", 0.3679, 0.0177, 0.7347], ["O", 0.3201, 0.2926, 0.8101], ["O", 0.022, 0.2035, 0.6803], ["O", 0.0915, 0.7387, 0.6738]]}, "structure_after_r2scan": {"lattice_angstrom": [[9.567, 5.524, 0.0], [-9.567, 5.524, 0.0], [0.0, 0.0, 46.723]], "sites_fractional": [["Ga", 0.9988, 0.501, 0.5963], ["Ga", 0.1624, 0.8326, 0.5995], ["Ga", 0.0009, 0.9923, 0.5964], ["Ga", 0.1721, 0.3349, 0.6], ["Ga", 0.3317, 0.6665, 0.5988], ["Ga", 0.3401, 0.1571, 0.6026], ["Ga", 0.5214, 0.5003, 0.6006], ["Ga", 0.6733, 0.8359, 0.6026], ["Ga", 0.5025, 0.9989, 0.6008], ["Ga", 0.6636, 0.3481, 0.6013], ["Ga", 0.8201, 0.647, 0.6032], ["Ga", 0.8436, 0.1808, 0.6027], ["N", 0.1714, 0.6706, 0.5854], ["N", 0.3358, 0.9939, 0.5863], ["N", 0.1715, 0.162, 0.589], ["N", 0.3455, 0.504, 0.589], ["N", 0.5037, 0.8327, 0.5884], ["N", 0.4901, 0.324, 0.5852], ["N", 0.6718, 0.6757, 0.5862], ["N", 0.8384, 0.0077, 0.5886], ["N", 0.6687, 0.1726, 0.5902], ["N", 0.8327, 0.496, 0.5838], ["N", 0.9891, 0.8207, 0.5864], ["N", 0.0084, 0.3384, 0.5851], ["Ga", 0.1673, 0.6677, 0.5441], ["Ga", 0.3341, 0.9999, 0.545], ["Ga", 0.1691, 0.1668, 0.5454], ["Ga", 0.3361, 0.5008, 0.5457], ["Ga", 0.501, 0.8335, 0.5455], ["Ga", 0.4988, 0.3321, 0.5445], ["Ga", 0.6681, 0.6681, 0.5452], ["Ga", 0.8329, 0.0012, 0.5455], ["Ga", 0.6673, 0.169, 0.5465], ["Ga", 0.8323, 0.4999, 0.5437], ["Ga", 0.9973, 0.8294, 0.5447], ["Ga", 0.0005, 0.3336, 0.5443], ["N", 0.0, 0.5, 0.5312], ["N", 0.1667, 0.8333, 0.5312], ["N", 0.0, 0.0, 0.5312], ["N", 0.1667, 0.3333, 0.5312], ["N", 0.3333, 0.6667, 0.5312], ["N", 0.3333, 0.1667, 0.5312], ["N", 0.5, 0.5, 0.5312], ["N", 0.6667, 0.8333, 0.5312], ["N", 0.5, 0.0, 0.5312], ["N", 0.6667, 0.3333, 0.5312], ["N", 0.8333, 0.6667, 0.5312], ["N", 0.8333, 0.1667, 0.5312], ["Ga", 0.0, 0.5, 0.4893], ["Ga", 0.1667, 0.8333, 0.4893], ["Ga", 0.0, 0.0, 0.4893], ["Ga", 0.1667, 0.3333, 0.4893], ["Ga", 0.3333, 0.6667, 0.4893], ["Ga", 0.3333, 0.1667, 0.4893], ["Ga", 0.5, 0.5, 0.4893], ["Ga", 0.6667, 0.8333, 0.4893], ["Ga", 0.5, 0.0, 0.4893], ["Ga", 0.6667, 0.3333, 0.4893], ["Ga", 0.8333, 0.6667, 0.4893], ["Ga", 0.8333, 0.1667, 0.4893], ["N", 0.1667, 0.6667, 0.4756], ["N", 0.3333, 1.0, 0.4756], ["N", 0.1667, 0.1667, 0.4756], ["N", 0.3333, 0.5, 0.4756], ["N", 0.5, 0.8333, 0.4756], ["N", 0.5, 0.3333, 0.4756], ["N", 0.6667, 0.6667, 0.4756], ["N", 0.8333, 1.0, 0.4756], ["N", 0.6667, 0.1667, 0.4756], ["N", 0.8333, 0.5, 0.4756], ["N", 0.0, 0.8333, 0.4756], ["N", 1.0, 0.3333, 0.4756], ["Ga", 0.1667, 0.6667, 0.4338], ["Ga", 0.3333, 1.0, 0.4338], ["Ga", 0.1667, 0.1667, 0.4338], ["Ga", 0.3333, 0.5, 0.4338], ["Ga", 0.5, 0.8333, 0.4338], ["Ga", 0.5, 0.3333, 0.4338], ["Ga", 0.6667, 0.6667, 0.4338], ["Ga", 0.8333, 1.0, 0.4338], ["Ga", 0.6667, 0.1667, 0.4338], ["Ga", 0.8333, 0.5, 0.4338], ["Ga", 0.0, 0.8333, 0.4338], ["Ga", 1.0, 0.3333, 0.4338], ["N", 0.0, 0.5, 0.4201], ["N", 0.1667, 0.8333, 0.4201], ["N", 0.0, 0.0, 0.4201], ["N", 0.1667, 0.3333, 0.4201], ["N", 0.3333, 0.6667, 0.4201], ["N", 0.3333, 0.1667, 0.4201], ["N", 0.5, 0.5, 0.4201], ["N", 0.6667, 0.8333, 0.4201], ["N", 0.5, 0.0, 0.4201], ["N", 0.6667, 0.3333, 0.4201], ["N", 0.8333, 0.6667, 0.4201], ["N", 0.8333, 0.1667, 0.4201], ["Ga", 0.0, 0.5, 0.3782], ["Ga", 0.1667, 0.8333, 0.3782], ["Ga", 0.0, 0.0, 0.3782], ["Ga", 0.1667, 0.3333, 0.3782], ["Ga", 0.3333, 0.6667, 0.3782], ["Ga", 0.3333, 0.1667, 0.3782], ["Ga", 0.5, 0.5, 0.3782], ["Ga", 0.6667, 0.8333, 0.3782], ["Ga", 0.5, 0.0, 0.3782], ["Ga", 0.6667, 0.3333, 0.3782], ["Ga", 0.8333, 0.6667, 0.3782], ["Ga", 0.8333, 0.1667, 0.3782], ["N", 0.1667, 0.6667, 0.3645], ["N", 0.3333, 1.0, 0.3645], ["N", 0.1667, 0.1667, 0.3645], ["N", 0.3333, 0.5, 0.3645], ["N", 0.5, 0.8333, 0.3645], ["N", 0.5, 0.3333, 0.3645], ["N", 0.6667, 0.6667, 0.3645], ["N", 0.8333, 1.0, 0.3645], ["N", 0.6667, 0.1667, 0.3645], ["N", 0.8333, 0.5, 0.3645], ["N", 0.0, 0.8333, 0.3645], ["N", 1.0, 0.3333, 0.3645], ["H", 0.3333, 1.0, 0.3426], ["H", 0.1667, 0.1667, 0.3426], ["H", 0.3333, 0.5, 0.3426], ["H", 0.5, 0.8333, 0.3426], ["H", 0.6667, 0.6667, 0.3426], ["H", 0.6667, 0.1667, 0.3426], ["H", 0.8333, 0.5, 0.3426], ["H", 0.0, 0.8333, 0.3426], ["H", 1.0, 0.3333, 0.3426], ["Ga", 0.9963, 0.5067, 0.0032], ["Ga", 0.1706, 0.8376, 0.9989], ["Ga", 0.9945, 0.9932, 0.9998], ["Ga", 0.1665, 0.3343, 0.0025], ["Ga", 0.3427, 0.6717, 0.9978], ["Ga", 0.3293, 0.164, 0.0028], ["Ga", 0.5006, 0.4991, 0.0024], ["Ga", 0.6668, 0.838, 1.0], ["Ga", 0.4925, 0.996, 0.9969], ["Ga", 0.6601, 0.3309, 0.0004], ["Ga", 0.8441, 0.6649, 0.9993], ["Ga", 0.8419, 0.1732, 0.9966], ["N", 0.1705, 0.6672, 0.0121], ["N", 0.3339, 0.002, 0.0149], ["N", 0.1584, 0.1637, 0.0143], ["N", 0.3349, 0.501, 0.0139], ["N", 0.4992, 0.8368, 0.0145], ["N", 0.4969, 0.3323, 0.0156], ["N", 0.6727, 0.667, 0.0117], ["N", 0.8335, 0.0056, 0.0132], ["N", 0.6679, 0.1649, 0.0101], ["N", 0.8273, 0.4932, 0.0157], ["N", 0.0031, 0.8317, 0.0143], ["N", 0.0025, 0.3407, 0.0136], ["Ga", 0.1686, 0.6679, 0.0549], ["Ga", 0.3339, 0.9998, 0.0556], ["Ga", 0.1649, 0.1653, 0.0559], ["Ga", 0.3338, 0.5011, 0.0557], ["Ga", 0.4996, 0.8345, 0.0552], ["Ga", 0.4999, 0.333, 0.0565], ["Ga", 0.6686, 0.6675, 0.0548], ["Ga", 0.8334, 0.0014, 0.0548], ["Ga", 0.6664, 0.1651, 0.0537], ["Ga", 0.8318, 0.4991, 0.0566], ["Ga", 0.001, 0.8334, 0.0554], ["Ga", 0.9994, 0.3335, 0.0558], ["N", 0.0, 0.5, 0.0693], ["N", 0.1667, 0.8333, 0.0693], ["N", 0.0, 0.0, 0.0693], ["N", 0.1667, 0.3333, 0.0693], ["N", 0.3333, 0.6667, 0.0693], ["N", 0.3333, 0.1667, 0.0693], ["N", 0.5, 0.5, 0.0693], ["N", 0.6667, 0.8333, 0.0693], ["N", 0.5, 0.0, 0.0693], ["N", 0.6667, 0.3333, 0.0693], ["N", 0.8333, 0.6667, 0.0693], ["N", 0.8333, 0.1667, 0.0693], ["Ga", 0.0, 0.5, 0.1112], ["Ga", 0.1667, 0.8333, 0.1112], ["Ga", 0.0, 0.0, 0.1112], ["Ga", 0.1667, 0.3333, 0.1112], ["Ga", 0.3333, 0.6667, 0.1112], ["Ga", 0.3333, 0.1667, 0.1112], ["Ga", 0.5, 0.5, 0.1112], ["Ga", 0.6667, 0.8333, 0.1112], ["Ga", 0.5, 0.0, 0.1112], ["Ga", 0.6667, 0.3333, 0.1112], ["Ga", 0.8333, 0.6667, 0.1112], ["Ga", 0.8333, 0.1667, 0.1112], ["N", 0.1667, 0.6667, 0.1249], ["N", 0.3333, 1.0, 0.1249], ["N", 0.1667, 0.1667, 0.1249], ["N", 0.3333, 0.5, 0.1249], ["N", 0.5, 0.8333, 0.1249], ["N", 0.5, 0.3333, 0.1249], ["N", 0.6667, 0.6667, 0.1249], ["N", 0.8333, 1.0, 0.1249], ["N", 0.6667, 0.1667, 0.1249], ["N", 0.8333, 0.5, 0.1249], ["N", 0.0, 0.8333, 0.1249], ["N", 1.0, 0.3333, 0.1249], ["Ga", 0.1667, 0.6667, 0.1668], ["Ga", 0.3333, 1.0, 0.1668], ["Ga", 0.1667, 0.1667, 0.1668], ["Ga", 0.3333, 0.5, 0.1668], ["Ga", 0.5, 0.8333, 0.1668], ["Ga", 0.5, 0.3333, 0.1668], ["Ga", 0.6667, 0.6667, 0.1668], ["Ga", 0.8333, 1.0, 0.1668], ["Ga", 0.6667, 0.1667, 0.1668], ["Ga", 0.8333, 0.5, 0.1668], ["Ga", 0.0, 0.8333, 0.1668], ["Ga", 1.0, 0.3333, 0.1668], ["N", 0.0, 0.5, 0.1805], ["N", 0.1667, 0.8333, 0.1805], ["N", 0.0, 0.0, 0.1805], ["N", 0.1667, 0.3333, 0.1805], ["N", 0.3333, 0.6667, 0.1805], ["N", 0.3333, 0.1667, 0.1805], ["N", 0.5, 0.5, 0.1805], ["N", 0.6667, 0.8333, 0.1805], ["N", 0.5, 0.0, 0.1805], ["N", 0.6667, 0.3333, 0.1805], ["N", 0.8333, 0.6667, 0.1805], ["N", 0.8333, 0.1667, 0.1805], ["Ga", 0.0, 0.5, 0.2223], ["Ga", 0.1667, 0.8333, 0.2223], ["Ga", 0.0, 0.0, 0.2223], ["Ga", 0.1667, 0.3333, 0.2223], ["Ga", 0.3333, 0.6667, 0.2223], ["Ga", 0.3333, 0.1667, 0.2223], ["Ga", 0.5, 0.5, 0.2223], ["Ga", 0.6667, 0.8333, 0.2223], ["Ga", 0.5, 0.0, 0.2223], ["Ga", 0.6667, 0.3333, 0.2223], ["Ga", 0.8333, 0.6667, 0.2223], ["Ga", 0.8333, 0.1667, 0.2223], ["N", 0.1667, 0.6667, 0.236], ["N", 0.3333, 1.0, 0.236], ["N", 0.1667, 0.1667, 0.236], ["N", 0.3333, 0.5, 0.236], ["N", 0.5, 0.8333, 0.236], ["N", 0.5, 0.3333, 0.236], ["N", 0.6667, 0.6667, 0.236], ["N", 0.8333, 1.0, 0.236], ["N", 0.6667, 0.1667, 0.236], ["N", 0.8333, 0.5, 0.236], ["N", 0.0, 0.8333, 0.236], ["N", 1.0, 0.3333, 0.236], ["H", 0.3333, 1.0, 0.2579], ["H", 0.1667, 0.1667, 0.2579], ["H", 0.3333, 0.5, 0.2579], ["H", 0.5, 0.8333, 0.2579], ["H", 0.6667, 0.6667, 0.2579], ["H", 0.6667, 0.1667, 0.2579], ["H", 0.8333, 0.5, 0.2579], ["H", 0.0, 0.8333, 0.2579], ["H", 1.0, 0.3333, 0.2579], ["O", 0.5261, 0.5447, 0.8357], ["O", 0.0661, 0.4629, 0.6719], ["O", 0.4802, 0.4532, 0.9601], ["O", 0.3111, 0.3488, 0.7444], ["O", 0.1047, 0.8197, 0.7304], ["Si", 0.4245, 0.7586, 0.723], ["O", 0.383, 0.1502, 0.7772], ["O", 0.8942, 0.5232, 0.9115], ["O", 0.3355, 0.942, 0.6773], ["Si", 0.1908, 0.0488, 0.8499], ["Si", 0.1655, 0.185, 0.9029], ["Si", 0.7405, 0.2147, 0.7543], ["O", 0.6761, 0.7441, 0.8738], ["O", 0.753, 0.5937, 0.8082], ["Si", 0.9668, 0.6725, 0.731], ["O", 0.6872, 0.8397, 0.6414], ["Si", 0.7886, 0.9006, 0.7944], ["B", 0.6405, 0.2819, 0.7024], ["Si", 0.8942, 0.7026, 0.7918], ["O", 0.4282, 0.1689, 0.6379], ["O", 0.8862, 0.2451, 0.6392], ["Si", 0.944, 0.9186, 0.93], ["O", 0.6923, 0.5583, 0.9338], ["O", 0.5931, 0.0231, 0.8327], ["O", 0.4316, 0.7579, 0.6867], ["O", 0.0243, 0.698, 0.8065], ["O", 0.6604, 0.15, 0.7845], ["Si", 0.1277, 0.2098, 0.8126], ["O", 0.2048, 0.1727, 0.8711], ["Si", 0.1411, 0.2634, 0.7473], ["O", 0.8772, 0.6394, 0.7601], ["O", 0.8523, 0.6629, 0.7076], ["O", 0.8414, 0.9282, 0.6905], ["O", 0.4195, 0.6211, 0.7362], ["O", 0.3158, 0.3038, 0.9164], ["Si", 0.0898, 0.606, 0.6577], ["O", 0.3054, 0.9328, 0.9171], ["O", 0.1564, 0.9148, 0.6334], ["O", 0.0927, 0.9905, 0.6814], ["O", 0.0587, 0.2419, 0.9105], ["O", 0.0835, 0.0549, 0.8262], ["O", 0.7174, 0.8789, 0.7629], ["Si", 0.8631, 0.6174, 0.9331], ["O", 0.0657, 0.1228, 0.7269], ["Si", 0.3261, 0.3173, 0.9501], ["B", 0.6092, 0.4518, 0.9511], ["Si", 0.3921, 0.2137, 0.8083], ["O", 0.3724, 0.9, 0.8667], ["O", 0.576, 0.5117, 0.7269], ["O", 0.0988, 0.3798, 0.7381], ["O", 0.9952, 0.5429, 0.7249], ["O", 0.6645, 0.4953, 0.6247], ["Si", 0.2399, 0.8547, 0.8872], ["O", 0.6663, 0.2616, 0.73], ["O", 0.8235, 0.0548, 0.8057], ["O", 0.2621, 0.8939, 0.7718], ["Si", 0.0314, 0.3112, 0.6573], ["Si", 0.9907, 0.3731, 0.8409], ["O", 0.629, 0.9514, 0.8837], ["O", 0.4454, 0.9804, 0.9592], ["O", 0.9092, 0.6169, 0.9664], ["O", 0.108, 0.5769, 0.7761], ["Si", 0.3796, 0.8313, 0.6648], ["O", 0.0827, 0.2064, 0.7792], ["O", 0.0008, 0.4158, 0.8746], ["O", 0.1919, 0.3426, 0.9604], ["Si", 0.6666, 0.8416, 0.899], ["Si", 0.4529, 0.5011, 0.7473], ["B", 0.2464, 0.8662, 0.7402], ["Si", 0.0037, 0.0582, 0.6958], ["O", 0.6364, 0.8362, 0.9625], ["O", 0.4704, 0.7511, 0.8477], ["O", 0.0773, 0.2943, 0.8331], ["O", 0.6709, 0.408, 0.691], ["O", 0.5699, 0.8993, 0.7293], ["O", 0.192, 0.8501, 0.9609], ["O", 0.5496, 0.3417, 0.812], ["Si", 0.4587, 0.0833, 0.6617], ["O", 0.8804, 0.3513, 0.7646], ["O", 0.6389, 0.3598, 0.9625], ["O", 0.9876, 0.5702, 0.631], ["O", 0.6815, 0.7957, 0.8175], ["O", 0.4946, 0.9657, 0.6422], ["O", 0.5153, 0.5256, 0.7793], ["Si", 0.6883, 0.5562, 0.7018], ["O", 0.9335, 0.7727, 0.9208], ["O", 0.3866, 0.6699, 0.9604], ["O", 0.1677, 0.3532, 0.6378], ["O", 0.5327, 0.7413, 0.9191], ["B", 0.3352, 0.0285, 0.7623], ["O", 0.9075, 0.8562, 0.791], ["Si", 0.0354, 0.527, 0.9003], ["O", 0.9367, 0.9326, 0.964], ["B", 0.0642, 0.6, 0.8022], ["O", 0.1498, 0.6855, 0.8919], ["O", 0.8294, 0.2685, 0.8313], ["O", 0.8185, 0.9276, 0.914], ["B", 0.3156, 0.9219, 0.9464], ["O", 0.2905, 0.7682, 0.7304], ["O", 0.7774, 0.0998, 0.7415], ["Si", 0.7276, 0.1258, 0.8139], ["Si", 0.0604, 0.8573, 0.6618], ["O", 0.9179, 0.2334, 0.9599], ["O", 0.3389, 0.099, 0.8339], ["O", 0.0969, 0.0381, 0.9192], ["Si", 0.049, 0.3177, 0.9391], ["O", 0.8971, 0.7956, 0.6492], ["O", 0.1491, 0.9112, 0.8691], ["O", 0.2615, 0.7028, 0.6441], ["O", 0.3111, 0.1821, 0.9648], ["B", 0.6891, 0.958, 0.7448], ["Si", 0.5156, 0.9095, 0.8578], ["Si", 0.0274, 0.4656, 0.7508], ["O", 0.0808, 0.4706, 0.929], ["B", 0.5161, 0.7502, 0.9481], ["O", 0.0581, 0.5207, 0.8248], ["Si", 0.7663, 0.8042, 0.6662], ["Si", 0.5878, 0.7056, 0.8442], ["O", 0.5838, 0.1709, 0.6831], ["Si", 0.5852, 0.5014, 0.808], ["O", 0.6582, 0.6498, 0.6786], ["O", 0.3428, 0.0177, 0.7332], ["O", 0.2966, 0.2882, 0.8108], ["O", 0.0188, 0.1926, 0.6789], ["O", 0.0759, 0.7262, 0.6745]]}, "definitions": "The barrier for holes is the channel's valence edge less the insulator's, and that for electrons is the insulator's conduction edge less the channel's. By our own rule, the glass's valence edge passes over one filled level for every 20 anions, which in oxides usually puts it 0.2 to 0.7 eV under the highest, and with nitrogen can put it further. Its conduction edge passes over up to as many empty levels that are spread over fewer than ten atoms.", "run_times": ["r²SCAN and HSE06 on the channel's crystal (4 atoms): 11 s on 16 vCPUs (Intel Xeon).", "melt, quench and vibrations of the glass with PET-MAD, 6 runs (116 atoms): 1,017 to 2,958 s each on 4 vCPUs (AMD EPYC, Intel Xeon).", "r²SCAN relaxation of the glass in the DFT code, 6 runs (116 atoms): 87 to 425 s each on 16 vCPUs (AMD EPYC, Intel Xeon).", "levels of the glass in the DFT code, once with HSE06 and twice with dielectric-dependent PBE0, 6 runs (116 atoms): 215 to 599 s each on 16 vCPUs (AMD EPYC, Intel Xeon).", "melt and quench of the insulator on the channel with PET-MAD, 10 runs (293 atoms): 1,166 to 1,856 s each on 16 vCPUs (AMD EPYC).", "r²SCAN relaxation of the stack in the DFT code, 10 runs (383 atoms): 202 to 1,067 s each on 16 vCPUs (AMD EPYC, Intel Xeon)."]}